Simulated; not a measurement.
{"formula": "NaVO3", "space_group": "C2/c", "property": "relaxed structure and ground state", "method": {"name": "optB86b-vdW", "program": "VASP 6.6.1", "in_general": "The crystal is relaxed with density functional theory in VASP, a plane-wave PAW code, using optB86b-vdW, a nonlocal van der Waals functional, with spin. DFT starts from a learned potential's guess (PET-MAD or PET-OMat) where that lies near the starting structure, and from the starting structure too where the guess goes far. A few collinear magnetic orders are tried wherever a moment survives, and the relaxation keeps the starting symmetry unless such an order lowers it. All this is at 0 K, for perfectly ordered crystals, without zero-point energy, spin–orbit coupling or a Hubbard U. VASP gives the energies, forces and stresses, and our own optimiser moves the atoms and the cell, with the stress corrected for the finite cutoff.", "caveats": ["It was published in Cc, but has C2/c within 0.1 Å."]}, "structure": {"cell": {"a": 10.635, "b": 9.436, "c": 5.894, "beta": 109.22}, "sites": [["Na", "4e", 0, 0.087, 0.25], ["Na", "4e", 0, 0.7124, 0.25], ["V", "8f", 0.2075, 0.4098, 0.2353], ["O", "8f", 0.1276, 0.1011, 0.6655], ["O", "8f", 0.1432, 0.2503, 0.1718], ["O", "8f", 0.1469, 0.4929, 0.4563]], "relaxed_in": "optB86b-vdW", "starting_structure": "a measured one from the Crystallography Open Database", "before_relaxation": {"space_group": "Cc", "cell": {"a": 10.494, "b": 9.434, "c": 5.863, "beta": 108.8}, "sites": [["Na", "4a", 0, 0.088, 0], ["Na", "4a", 0, 0.295, 0.5], ["V", "4a", 0.2076, 0.4102, 0.9887], ["V", "4a", 0.2925, 0.0897, 0.5109], ["O", "4a", 0.127, 0.099, 0.414], ["O", "4a", 0.143, 0.252, 0.933], ["O", "4a", 0.147, 0.494, 0.213], ["O", "4a", 0.352, 0.008, 0.292], ["O", "4a", 0.356, 0.247, 0.574], ["O", "4a", 0.373, 0.399, 0.085]]}}, "values": {"volume_Å3_per_atom": 13.96, "density_g_per_cm3": 2.9, "formation_energy_eV_per_atom": -2.445, "band_gap_eV": 3.18, "least_direct_gap_eV": 3.21, "magnetic_order": "none"}, "measured": ["Measured at an unlisted temperature, in space group Cc: a = 10.494 Å, b = 9.434 Å, c = 5.863 Å and β = 108.80° (Ferroelectrics 9, 49, 1975; COD 1536810). The relaxed volume is 1.6% larger. The relaxed crystal is more symmetric than the measured one: its cell's shape differs by strains of up to 0.8%, and its atoms are displaced by up to 0.07 Å."], "notes_on_the_results": {"notes": ["Relaxed NaVO₃: space group C2/c, 20 atoms in the primitive cell, 13.96 Å³ per atom, 2.90 g/cm³", "The crystal began in space group Cc with 20 atoms in the primitive cell, and ended within 0.03 Å of this higher symmetry.", "Neighbours: Na1 has 6 O (2 at 2.32 and 4 at 2.38 Å) [NaO₆ octahedron, angles 84 to 97°]. Na2 has 6 O (2 at 2.37, 2 at 2.48 and 2 at 2.64 Å). V has 4 O (1 at 1.64, 1 at 1.66 and 2 at 1.81 Å) [VO₄ tetrahedron, uneven bonds, angles 105 to 112°]. O1 has 1 V at 1.66 Å and 3 Na (1 at 2.37 and 2 at 2.38 Å). O2 has 1 V at 1.64 Å and 2 Na at 2.32 and 2.48 Å. O3 has 2 V at 1.81 Å (140° apart) and 1 Na at 2.64 Å. The shortest Na–V distance is 3.20 Å, Na–Na 3.37 Å and V–V 3.40 Å.", "DFT ends in this structure both from the starting structure and from a learned potential's guess.", "Formation energy: −2.445 eV per atom, from bcc Na (space group Im-3m), bcc V (space group Im-3m) and O₂ molecules.", "Magnetism: no moments survive from a start with parallel spins.", "Band gap (optB86b-vdW): 3.18 eV, indirect, from Γ to a point near k = (0.65, 0, −0.19). The least direct gap is 3.21 eV, at a point near k = (0.19, 0, −0.21). Here k is in the reciprocal axes of the conventional cell."]}, "run_times": {"this_calculation": ["VASP, optB86b-vdW single point, 2 runs (20 atoms, 18 k-points, spin-polarised, light settings): 65 to 84 s each on 32 vCPUs (AMD EPYC).", "The learned potential PET-OMat, finite-difference Hessian to precondition DFT's relaxation, 3 runs (20 atoms): 11 to 13 s each on 4 vCPUs (AMD EPYC), summing to 36 s.", "VASP, optB86b-vdW relaxation, 3 runs (20 atoms): from 4.8 min (75 k-points, 3 steps) to 5.2 min (12 k-points, 8 steps) on 32 vCPUs (AMD EPYC), summing to 15 min.", "VASP, optB86b-vdW single point with band energies (20 atoms, 36 k-points, bands at 133 k-points): 5.4 min on 32 vCPUs (AMD EPYC).", "Together these used 12 vCPU-hours."]}}